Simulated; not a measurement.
{"formula": "SrIr2Sn2", "space_group": "P4/nmm", "property": "plasma frequency and Fermi velocity", "method": {"name": "r²SCAN", "program": "The DFT code and BoltzTraP2 26.3.1", "known_error": "In our tests on 28 metals, its plasma frequencies missed the measured ones by 13% in the median and were mostly too high, most of all in the magnets Fe and FeSn, at 1.7 and 2.6 times the measured."}, "notes": ["BoltzTraP2 interpolated the bands from 234 irreducible k-points. The sums over the Fermi surface are at 300 K, without spin–orbit coupling. The plasma frequency is Drude's, unscreened. All electrons are taken to have one mean free path λ, which isn't calculated. Correlations that make electrons heavier are left out."], "caution": "The crystal's structure or ground state is in some doubt; see the notes after the results.", "values": {"plasma_frequency_eV": 3.6, "rms_fermi_velocity_1e5_m_per_s": 4.94, "resistivity_times_mean_free_path_1e-16_ohm_m2": 19.9, "lowest_plasma_frequency_eV": 1.98, "highest_plasma_frequency_eV": 4.18, "resistivity_times_mean_free_path_along_best_axis_1e-16_ohm_m2": 14.8, "resistivity_times_mean_free_path_along_worst_axis_1e-16_ohm_m2": 61.1}, "structure": {"origin_choice": 2, "cell": {"a": 4.506, "c": 10.946}, "sites": [["Sr", "2c", 0.25, 0.25, 0.2436], ["Ir", "2a", 0.75, 0.25, 0], ["Ir", "2c", 0.25, 0.25, 0.6304], ["Sn", "2b", 0.75, 0.25, 0.5], ["Sn", "2c", 0.25, 0.25, 0.8725]], "relaxed_in": "r²SCAN", "starting_structure": "a calculated one from the Open Quantum Materials Database"}, "ground_state": {"method": "r²SCAN", "program": "dft", "energy_above_hull_meV_per_atom": 0, "magnetic_order": "none"}, "notes_on_the_results": {"notes": ["The plasma frequency is 4.18 eV in the ab plane and 1.98 along c, with a root mean square of 3.60. On their own k-mesh, these sums have 0.45 states per eV and atom at the Fermi level.", "The resistivity times λ is 14.8 × 10⁻¹⁶ Ω m² in the ab plane and 61.1 along c, with a harmonic mean of 19.9.", "The remaining notes are on the crystal's structure and ground state.", "Learned potentials relaxed some other structures of this formula and put them higher, and DFT didn't calculate them, so one may still be lower."]}, "run_times": {"this_property": ["r²SCAN single point with band energies (10 atoms, 196 k-points, bands at 42 k-points): 21 s on 4 vCPUs (AMD EPYC).", "r²SCAN single point with band energies, 4 runs (10 atoms, 196 k-points): from 8 s (bands at 234 k-points) to 17 s (bands at 320 k-points) on 16 vCPUs (AMD EPYC), summing to 52 s.", "BoltzTraP2, band interpolation and Boltzmann transport, 3 runs (10 atoms, 9 bands): from 3 s (42 irreducible k-points) to 4 s (234 irreducible k-points) on 4 vCPUs (AMD EPYC), summing to 11 s.", "Together these used 16 vCPU-minutes."]}}